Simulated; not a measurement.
{"formula": "BaAg2SnSeS3", "space_group": "P1", "property": "point defect", "of": {"defect": "F on S's site", "site": ["S", "1a", 0.5612, 0.6531, 0.4849]}, "method": {"name": "r²SCAN+rVV10 supercell at one k-point, searched from several starting structures in PBEsol, corrected for its size, and set against HSE06's band edges", "program": "VASP 6.6.1, with our DFT code for the band edges and the permittivity, and pydefect 0.10.1 for the correction"}, "notes": ["Charges from +1 to −1 were calculated, in a supercell of 48 atoms whose images lie 10.9 Å apart. There, at one mean-value k-point, away from Γ, VASP relaxed 14 defect structures with PBEsol, and then, with r²SCAN+rVV10, the best at each charge that the defect held. A relaxation stops, often at its first step in the second functional, once it is predicted to gain under 4 meV more in the first or 8 meV in the second, and that gain is counted. One that runs out of steps may have up to 50 meV left. The size correction (after Kumagai and Oba) uses a static permittivity of 10.1 to 14.6 by axis. Of three sites it is on the one that is lowest at a charge of +1, by 0.07 and 0.18 eV in PBEsol. Its other charges were started only there, and on another site its levels may differ.", "F₂ is taken as no richer than at 1000 K and 1 bar, and all else is at 0 K.", "Only the nearest neighbours are listed, so longer bonds may be left out.", "The remaining notes are on the crystal's structure and ground state.", "r²SCAN+rVV10 puts Cu's and Ag's filled d levels too high, so such a compound's gap is typically 0.6 to 1.1 eV too narrow, and can close."], "values": {"host_band_gap_eV": 1.21, "stable_charges": [1, -1], "transition_levels": [{"charges": "+1/-1", "above_valence_band_eV": 0.25, "below_conduction_band_eV": 0.96}], "formation_energy_with_fermi_level_at_valence_band_top_eV": {"+1": 1.62, "-1": 2.12}, "formation_energy_with_fermi_level_in_mid_gap_eV": 1.52, "growth_for_these_energies": {"favours_the_defect": "most", "chemical_potentials_from_elements_at_0_K_eV": {"F": -4.13, "S": -0.51}, "in_equilibrium_with": ["elemental Ag", "solid BaAg₂SnS₄ from the Materials Project", "solid BaAg₂SnSe₄ from the Materials Project", "solid Ag₂Se from the Materials Project", "solid AgSnSe₂ from the Materials Project", "solid Ba₂SnS₃F₂ from the Materials Project"]}}, "structure": {"cell": {"a": 6.4, "b": 6.44, "c": 6.487, "alpha": 115.2, "beta": 111.86, "gamma": 101.19}, "sites": [["Ag", "1a", 0, 0, 0], ["Ag", "1a", 0.3861, 0.356, 1.0005], ["Ba", "1a", 0.7019, 0.1931, 0.512], ["Sn", "1a", 0.1956, 0.6853, 0.4907], ["Se", "1a", 0.2312, 0.7214, 0.9069], ["S", "1a", 0.1741, 0.0612, 0.5101], ["S", "1a", 0.5612, 0.6531, 0.4849], ["S", "1a", 0.8306, 0.3162, 0.105]], "relaxed_in": "r²SCAN+rVV10", "starting_structure": "a calculated one from the Open Quantum Materials Database"}, "ground_state": {"method": "r²SCAN+rVV10", "program": "our DFT code", "energy_above_hull_meV_per_atom": 4, "magnetic_order": "none"}, "notes_on_the_results": {"notes": ["Aligned by the mean electrostatic potential, HSE06's valence-band top lies 0.37 eV below r²SCAN+rVV10's, and its conduction-band bottom 0.21 eV above r²SCAN+rVV10's, whose gap is 0.63 eV with the supercell's settings. These values leave out spin–orbit coupling, which hardly changes the ground state's gap. Unless it is said below, a deep level stays put while those edges move, so its depth changes by that edge's shift.", "The level (+1/−1) takes more than one electron at once (negative U), and there the charge 0 lies 0.21 eV higher by a hydrogen-like estimate.", "At a charge of +1, it has 1 Sn at 2.03 Å and 1 Ba at 2.80 Å, where S had 1 Sn at 2.40 Å, 2 Ag at 2.49 to 2.87 Å and 2 Ba at 3.32 Å (of which 2 Ag are now 2.86 to 3.47 Å away and 1 Ba is now 4.15 Å away), and lies 0.8 Å off the site. At a charge of −1, it has 1 Sn at 2.32 Å, 1 Ba at 2.62 Å and 2 Ag at 2.69 to 2.87 Å, where S had 1 Sn at 2.40 Å, 2 Ag at 2.49 to 2.87 Å and 2 Ba at 3.32 Å (of which 1 Ba is now 3.73 Å away and 1 Sn is now 3.39 Å away), and lies 1.6 Å off the site.", "These energies put the crystal 4 meV per atom above its competing phases of other formulas, which is within the functional's error, so it is taken as level with them, which narrows the chemical potentials' range or fixes them."], "on_the_method": {"known_error": "Twenty donors' levels were 0.15 eV from measured ones on average, but the seven deeper than 0.1 eV were 0.4 off and the worst 1.4; formation energies were 0.5 eV off for Schottky and Frenkel pairs, nearly all in halides, and a like calculation of neutral oxygen vacancies was 0.8 eV off."}}, "run_times": {"this_property": ["Our DFT code, r²SCAN single point (8 atoms, 4×4×4 k-mesh): 13 s on 4 vCPUs (AMD EPYC).", "Our DFT code, r²SCAN single point (8 atoms, 6×6×6 k-mesh): 13 s on 16 vCPUs (AMD EPYC).", "Our DFT code, r²SCAN single point with band energies (8 atoms, 5×5×5 k-mesh, bands at 373 k-points): 24 s on 16 vCPUs (AMD EPYC).", "Our DFT code, r²SCAN single point with band energies, 2 runs (8 atoms, 5×5×5 k-mesh): 21 s (bands at 15 k-points) and 25 s (bands at 30 k-points) on 4 vCPUs (AMD EPYC).", "Our DFT code, HSE06 single point with band energies (8 atoms, 100 k-points, bands at 2 k-points): 5.1 min on 16 vCPUs (AMD EPYC).", "Our DFT code, r²SCAN single point with band energies (8 atoms, 5×5×5 k-mesh, bands at 4 k-points): 26 s on 4 vCPUs (AMD EPYC).", "Our DFT code, r²SCAN DFPT Γ-point phonons, permittivity and Born charges with their ground state (8 atoms, 5×5×5 k-mesh, further k-points of its own for the field's response): 73 s on 16 vCPUs (AMD EPYC).", "pydefect, finite-size charge corrections, 13 runs: 2 to 4 s each on 4 vCPUs (AMD EPYC), summing to 31 s.", "Its runs, timed or not, include those on the perfect crystal, and any on an element, but not those behind its hull of competing phases."]}}